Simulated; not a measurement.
{"formula": "Mn2CrGa", "space_group": "P4/mmm", "property": "magnetocrystalline anisotropy and orbital moments", "method": {"name": "r²SCAN with spin–orbit coupling, in the projected form, by second variation, summed by tetrahedra", "program": "dft", "known_error": "On 20 ferromagnetic metals in our tests, given their measured structures and orders, it had the measured easy direction for 16 and the anisotropy constant within a factor of two for 10, but another order can reverse its sign. r²SCAN has no unique form for spins that can tilt. On 60 random magnets with small cells, in the DFT code but with smearing, older PAW data and coarser k-meshes, the spin–orbit part in its multicollinear form, which we trust less, differed from the projected form's by a median of 21%, and had the other sign for 6. In the projected form, second variation came within 10% of self-consistent runs for 56 of the 58 of those that had both."}, "notes": ["In the calculated order, spins are opposed in all of the Cr–Mn pairs at 2.65 Å and in none of the Mn–Mn pairs at 2.91 Å. The real crystal's pattern can be another.", "The anisotropy field is 2K/M, the magnetic hardness is √(K/μ₀M²), and the bound on the energy product is for a coercivity as large as that field.", "The anisotropy is for 0 K, and includes the dipolar energy. We haven't tested the orbital moments against measurements.", "The remaining notes are on the crystal's structure and ground state.", "r²SCAN puts the magnetic metals Cr, Fe and Co too low in energy beside many of their compounds, so one that has been made can seem unstable, most of all where that element is among its competing phases.", "r²SCAN can give a metal moments that are too large, or that the real one lacks, and can choose the wrong order.", "r²SCAN's large moments on Mn made several metals' volumes over 5% too large in our tests."], "values": {"anisotropy_constant_MJ_per_m3": 0.44, "anisotropy_energy_meV_per_magnetic_atom": 0.053, "easy_axis": "c", "direction_is_clear_of_the_k_point_error": true, "anisotropy_field_T": 1.3, "magnetic_hardness_parameter": 0.9, "bound_on_the_energy_product_kJ_per_m3": 136, "spin_magnetisation_T": 0.83, "orbital_moments_μB": {"spins along c": {"Mn": 0.012, "Cr": -0.018, "Ga": -0.004}, "spins along a": {"Mn": 0.01, "Cr": -0.017, "Ga": -0.001}}}, "structure": {"cell": {"a": 3.129, "c": 5.929}, "sites": [["Mn", "2g", 0, 0, 0.2451], ["Cr", "1c", 0.5, 0.5, 0], ["Ga", "1d", 0.5, 0.5, 0.5]], "relaxed_in": "r²SCAN", "starting_structure": "a calculated one from the Alexandria database"}, "ground_state": {"method": "r²SCAN", "program": "dft", "energy_above_hull_meV_per_atom": 50, "magnetic_order": "ferrimagnetic"}, "notes_on_the_results": {"notes": ["Spin–orbit coupling is added to the collinear state by second variation. In r²SCAN the spin moments within atomic spheres are Mn 3.71, Cr −3.11, Ga −0.10 μB. The magnetic atoms are taken to be those of Mn and Cr.", "The easy axis is c. Spins at right angles to it, along a, cost 0.053 meV per magnetic atom more, so K = 0.44 MJ/m³, to within about 0.01 from the k-points and how they are summed.", "In meV per magnetic atom, the energy along a less that along c is made of +0.052 from spin–orbit coupling in second variation with smearing, −0.001 from removing the smearing and +0.002 from the dipolar fields between the atoms (without a sample's shape). Half the change in each element's spin–orbit energy is Mn +0.037, Cr +0.011, Ga +0.003. That splits what two elements cause together equally between them, and would add up to the first part if second order were exact.", "Orbital moments are means over a site's atoms, projected on orthogonalised (Löwdin) atomic orbitals, in second variation, and positive where parallel to the atom's spin.", "The dipolar part is summed over the spin density of the run without spin–orbit coupling. It leaves out each atom's field on itself, taking an atom to be all the points that lie nearest to it. With touching spheres as the atoms, it would be +0.003 meV per magnetic atom, in place of +0.002.", "In its projected form, r²SCAN sees the spin density only along the direction that is being tested, so a tilt of the spins away from that direction has no exchange field.", "The finest k-mesh has 6,912 points. The directions' energies are summed on it by tetrahedra, which have no smearing but converge more slowly with the k-mesh. The density, the spin and orbital moments and the elements' shares have a Gaussian smearing of 0.1 eV. The PAW data and the cutoff, of 528 eV, are the defaults of the DFT code.", "The remaining notes are on the crystal's structure and ground state.", "The crystal lies 50 meV per atom above another structure of this formula, one built by analogy with a form of Mn₂CrAl, in space group Fm-3m."]}, "run_times": {"this_property": ["r²SCAN single point (4 atoms, 864 k-points, spin-polarised): 27 s on 4 vCPUs (Intel Xeon).", "NumPy and SciPy, dipolar sum over the spin density: 3 s on 4 vCPUs (Intel Xeon).", "r²SCAN single point with force-theorem magnetic anisotropy, continued from the converged state (4 atoms, 864 k-points, 6,912-point k-mesh for the non-self-consistent bands, spin-polarised): 3.2 min on 4 vCPUs (Intel Xeon).", "Together these used 15 vCPU-minutes."]}}